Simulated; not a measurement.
{"title": "Ligand exchange on a hydrogen-ended face, on Si(100)-(2×1), with one H on each dimer atom: Si(OMe)₄ binds at Si–H and loses OMe as MeOH", "sort": "ligand exchange on a hydrogen-ended face", "process": "Steps of this sort occur in a precursor's half-cycle of atomic layer deposition. These molecules and this surface are one of many combinations that were calculated for comparison, and need not be a working process.", "equation": "Si–H* + Si(OMe)₄ → Si–Si(OMe)₃* + MeOH", "notation": "A star marks what is bound to the surface. OMe is methoxo.", "surface": "Si(100)-(2×1), with one H on each dimer atom", "molecules": ["Si(OMe)₄, tetramethoxysilane", "MeOH, methanol"], "series": [{"series": "on several surfaces: Si(OMe)₄ binds at X–H and loses OMe as MeOH", "what_changes": "the surface", "here": "Si(100)-(2×1), with one H on each dimer atom"}, {"series": "on Si(100)-(2×1), with one H on each dimer atom: M(OMe)₄ binds at Si–H and loses OMe as MeOH", "what_changes": "the central atom M", "here": "Si"}, {"series": "on Si(100)-(2×1), with one H on each dimer atom: SiL₄ binds at Si–H and loses L as HL", "what_changes": "the ligand L", "here": "OMe"}, {"series": "on Si(100)-(2×1), with one H on each dimer atom: a precursor of Si binds at Si–H and loses OMe as MeOH", "what_changes": "the rest of the precursor", "here": "Si(OMe)₄"}], "method": {"slab": "The slab was cut from the bulk crystal, with 7 atomic layers and an H-capped back. The lowest 2 layers and their H are held. The cell has r²SCAN+rVV10's own lattice constants. This is the flat monohydride, whereas a wafer that was last cleaned in HF is rougher and richer in H. For this record DFT relaxed all but the 32 held atoms of the slab's 80 (Si₅₆H₂₄), in a periodic cell of 10.87 by 10.87 Å at 90° (1.18 nm²) that is 30 Å high. Any DFT that went into making the slab beforehand, as for its lattice constants, was done in our DFT code, another plane-wave PAW code.", "dft": "Plane-wave PAW DFT in VASP 6.6.1, with a cutoff of 500 eV, a 2×2 mesh of k-points shifted from Γ by 0.5 and 0.5 of a step, Gaussian smearing of 0.01 eV and a dipole correction. Each gas is one molecule in a box, at the same cutoff. The PAW datasets are VASP's C_GW_new, H_GW, O_GW_new and Si, whose projectors are applied in real space on slabs. Structures were converged on r²SCAN+rVV10's own forces, to 0.03 eV/Å unless a doubt says otherwise, by our optimiser, in which a learned potential only chooses the next point. Each energy is then a single point from a fresh start, with its total moment held at a whole number. Where a closed shell on a slab had orbitals that polarise easily, or a narrow gap, a start with opposed moments was tried too, and a triplet if that won, if the gap was narrow or, in r²SCAN+rVV10, if one atom had filled and empty levels close together. A molecule with a small gap was tried at other total moments. Other methods began from r²SCAN+rVV10's moments, and on a slab kept an open shell's total. The lowest state is given, and that search can miss a lower one. The values in HSE06-D3(BJ), rev-vdW-DF2 and RPBE are such single points on r²SCAN+rVV10's structures, and not those methods' own minima or saddles. RPBE has no dispersion term, so can put a state that dispersion binds, as it does a large adsorbed molecule, far too high. Short launches in RPBE start each run, seed its spins, and print the charges of r²SCAN+rVV10's orbitals, which they then hold still. Their energies and forces, of which VASP can warn, aren't used.", "search": "Paths were searched with the potential PET-MAD (PET-MAD-S 1.6, learned from r²SCAN without spin), with D3(BJ) added. From 2 choices of reacting atoms it relaxed 224 poses with the bonds half made, tried to climb from 32 of them to saddles, and drove the bonds from 20 other starts, and found 18 paths, repeats included. A second learned potential made 184 further searches for saddles and relaxed 200 poses of the adsorbed gas. 5 of the lowest paths were then tried in DFT. The record gives one that runs downhill from the gas if there is one, and otherwise the lowest, preferring those without side reactions. Each saddle has a negative curvature in DFT, and was followed down on both sides. A lower path, or another reaction altogether, may exist. Any barrier between the gas and the path's start wasn't searched for in DFT.", "clusters": "A value “on a cluster” is the slab's in HSE06-D3(BJ), plus the named method's less HSE06-D3(BJ)'s on C4H22O4Si5, which is cut from each structure around the reacting atoms, with H on its 8 cut bonds. A gas is its own cluster. Those runs are PySCF's, all-electron and scalar-relativistic (X2C), with density fitting and no counterpoise correction. The functionals are in x2c-TZVPPall with added diffuse functions, and the VV10 and rVV10 terms are evaluated on densities that were converged without them. Whatever the cluster leaves out, such as most of a molecule's binding by dispersion, stays the hybrid's. As a test of the cut, the change from r²SCAN+rVV10 to HSE06-D3(BJ) in the barrier differs by 0.03 eV between cluster and slab, or 1% of that value. In six other cases, ωB97M-V's values on a cluster lay a mean 0.07 eV (6%) from its values on the whole slab in our DFT code, mostly binding more, and 0.19 eV (25%) for one adsorption.", "zero_point_terms": "They are harmonic, from the vibrations of 15 atoms at and around the reacting bonds, with all the others held. Each is for r²SCAN+rVV10's own states, and needn't suit a method whose value is between others. None is given for a value whose free molecule isn't wholly among those atoms. DFT's are from central differences of 0.03 Å, which soften the turning of an X–H, so that a free H₂'s or HF's reads up to about 200i cm⁻¹. "}, "known_errors": ["This sort of step hasn't been checked against measurements. Where 17 of our saddles' energies from the gas were set against experiments, mostly for small molecules on silicon and metals, r²SCAN+rVV10 was off by 0.38 eV on average (70% of their mean size), and too low in 16. On the same structures the error was 0.30 eV (55%) in rev-vdW-DF2, 0.28 eV (51%) in RPBE. These checks, and any counts of repeated searches, are from calculations in our DFT code, another code. On our DFT code's structures for 81 cases, VASP's barriers and energies differed from that code's by a mean 0.016 eV in r²SCAN+rVV10 (1.4% of their mean size), by 0.009 eV or less in HSE06-D3(BJ) and RPBE (under 1%), and by 0.031 eV in rev-vdW-DF2 (3%). In the 38 quickest of 64 cases that were repeated whole, r²SCAN+rVV10's values differed by a median 0.013 eV (1%). But three of those searches ended with another path or site, and had values up to fourfold, or 1.5 eV, apart.", "In 97 random steps of this kind, searched with one potential, a second search with twice the tries found a path more than 0.1 eV lower, or one with no barrier, in 16, where barriers averaged 0.9 eV. Three slower ones hadn't ended, and neither search can find a mechanism that wasn't among its routes.", "In our DFT code, a finer k-mesh moved barriers and reaction energies by under 0.01 eV on average (under 1%), and by 0.17 eV at most.", "Energies are electronic ones, extrapolated to no smearing, with no zero-point, thermal or entropy terms and no spin–orbit coupling. They hold for this slab and coverage, and the slab's size wasn't varied for this case."], "reacting_bonds": {"site_and_mechanism": "at a SiH bonded to three Si, with that group's own hydrogen", "bonds_to_form": ["H79–O83", "Si81–Si55"], "bonds_to_break": ["Si55–H79", "Si81–O83"]}, "outcome": "One saddle was found on the path.", "values": [{"quantity": "barrier", "definition": "The energy of the saddle less that of the adsorbed complex. The path itself starts 0.10 eV above the latter, and no barrier between those two was calculated.", "eV": {"r²SCAN+rVV10": 2.04, "HSE06-D3(BJ)": 1.97, "rev-vdW-DF2": 1.92, "RPBE": 2.38, "ωB97M-V on a cluster": 2.18}, "agreement": "The slab's 3 methods with dispersion span 0.12 eV, or 6% of r²SCAN+rVV10's value.", "zero_point_term_to_add_eV": {"r²SCAN+rVV10": 0.03}}, {"quantity": "saddle's energy from the gas", "definition": "The energy of the saddle less that of the reactants apart. It's negative where the saddle lies below the gas's level.", "eV": {"r²SCAN+rVV10": 1.63, "HSE06-D3(BJ)": 1.45, "rev-vdW-DF2": 1.49, "RPBE": 2.69, "ωB97M-V on a cluster": 1.69}, "agreement": "The slab's 3 methods with dispersion agree on the sign, and span 0.18 eV, or 11% of r²SCAN+rVV10's value. RPBE, without dispersion, has the same sign as r²SCAN+rVV10."}, {"quantity": "reverse barrier", "definition": "The energy of the saddle less that of the path's end.", "eV": {"r²SCAN+rVV10": 1.19, "HSE06-D3(BJ)": 1.31, "rev-vdW-DF2": 1.2, "RPBE": 1.3, "ωB97M-V on a cluster": 1.29}, "agreement": "The slab's 3 methods with dispersion span 0.12 eV, or 10% of r²SCAN+rVV10's value.", "zero_point_term_to_add_eV": {"r²SCAN+rVV10": -0.01}}, {"quantity": "largest rise", "definition": "Each method's own largest rise from one state to a later one, between the reactants and the products, among the states that it calculated. In r²SCAN+rVV10 it's from the adsorbed complex to the saddle.", "eV": {"r²SCAN+rVV10": 2.04, "HSE06-D3(BJ)": 1.97, "rev-vdW-DF2": 1.92, "RPBE": 2.69, "ωB97M-V on a cluster": 2.18}, "agreement": "The slab's 3 methods with dispersion span 0.12 eV, or 6% of r²SCAN+rVV10's value.", "zero_point_term_to_add_eV": {"r²SCAN+rVV10": 0.03}}, {"quantity": "adsorption energy", "definition": "The energy of the adsorbed complex less that of the reactants apart. It's negative where the gas binds, before it reacts. Only places near the reacting sites were searched.", "eV": {"r²SCAN+rVV10": -0.42, "HSE06-D3(BJ)": -0.52, "rev-vdW-DF2": -0.44, "RPBE": 0.31, "ωB97M-V on a cluster": -0.49}, "agreement": "The slab's 3 methods with dispersion agree on the sign, and span 0.10 eV, or 24% of r²SCAN+rVV10's value. RPBE, without dispersion, has the opposite sign to r²SCAN+rVV10."}, {"quantity": "reaction energy", "definition": "The energy of the products apart less that of the reactants apart. It's negative where the step releases energy. The surface after was relaxed from this path's end, and may not be in its lowest form.", "eV": {"r²SCAN+rVV10": 0.74, "HSE06-D3(BJ)": 0.46, "rev-vdW-DF2": 0.58, "RPBE": 1.27, "ωB97M-V on a cluster": 0.71}, "agreement": "The slab's 3 methods with dispersion agree on the sign, and span 0.28 eV, or 38% of r²SCAN+rVV10's value. RPBE, without dispersion, has the same sign as r²SCAN+rVV10."}, {"quantity": "reaction energy before anything leaves", "definition": "The energy of the path's end less that of the reactants apart.", "eV": {"r²SCAN+rVV10": 0.44, "HSE06-D3(BJ)": 0.15, "rev-vdW-DF2": 0.28, "RPBE": 1.39, "ωB97M-V on a cluster": 0.4}, "agreement": "The slab's 3 methods with dispersion agree on the sign, and span 0.29 eV, or 66% of r²SCAN+rVV10's value. RPBE, without dispersion, has the same sign as r²SCAN+rVV10."}, {"quantity": "desorption energy of what leaves", "definition": "The energy of the products apart less that of the path's end. It includes the surface's relaxation afterwards, and no barrier to it was searched for.", "eV": {"r²SCAN+rVV10": 0.3, "HSE06-D3(BJ)": 0.32, "rev-vdW-DF2": 0.3, "RPBE": -0.12, "ωB97M-V on a cluster": 0.31}, "agreement": "The slab's 3 methods with dispersion agree on the sign, and span 0.02 eV, or 7% of r²SCAN+rVV10's value. RPBE, without dispersion, has the opposite sign to r²SCAN+rVV10.", "zero_point_term_to_add_eV": {"r²SCAN+rVV10": -0.02}}], "rate_constants": {"about": "log₁₀ of rates in s⁻¹ over one saddle at one site, by harmonic transition-state theory. Each takes its method's energies, and r²SCAN+rVV10's quantum vibrations of the atoms that the zero-point terms cover, with those under 50 cm⁻¹ raised to that. The spread is that of the methods with dispersion. It isn't the whole error, since tunnelling, other paths, anharmonic motion and the other atoms' entropy are left out. None is given where a barrier is too low for the theory, or from a molecule that the method binds by under 3kT. They haven't been checked against measurements, and aren't rates of growth or etching.", "tables": [{"of": "From the adsorbed complex over the saddle. The molecule can desorb instead, so this doesn't rank gases by how readily they react.", "rates": [{"celsius": 100, "log10_per_second": {"r²SCAN+rVV10": -15.6, "HSE06-D3(BJ)": -14.6, "rev-vdW-DF2": -13.9, "RPBE": null, "ωB97M-V on a cluster": -17.4}, "spread_in_decades": 3.5}, {"celsius": 200, "log10_per_second": {"r²SCAN+rVV10": -9.6, "HSE06-D3(BJ)": -8.9, "rev-vdW-DF2": -8.3, "RPBE": null, "ωB97M-V on a cluster": -11.0}, "spread_in_decades": 2.7}, {"celsius": 300, "log10_per_second": {"r²SCAN+rVV10": -5.7, "HSE06-D3(BJ)": -5.1, "rev-vdW-DF2": -4.7, "RPBE": null, "ωB97M-V on a cluster": -6.9}, "spread_in_decades": 2.2}, {"celsius": 400, "log10_per_second": {"r²SCAN+rVV10": -3.0, "HSE06-D3(BJ)": -2.5, "rev-vdW-DF2": -2.1, "RPBE": null, "ωB97M-V on a cluster": -4.0}, "spread_in_decades": 1.9}]}, {"of": "Backwards from the path's end over the saddle. The molecule can desorb instead, so this doesn't rank gases by how readily they react.", "rates": [{"celsius": 100, "log10_per_second": {"r²SCAN+rVV10": -4.5, "HSE06-D3(BJ)": -6.1, "rev-vdW-DF2": -4.7, "RPBE": null, "ωB97M-V on a cluster": -5.8}, "spread_in_decades": 1.6}, {"celsius": 200, "log10_per_second": {"r²SCAN+rVV10": -1.2, "HSE06-D3(BJ)": -2.5, "rev-vdW-DF2": -1.4, "RPBE": null, "ωB97M-V on a cluster": -2.3}, "spread_in_decades": 1.3}, {"celsius": 300, "log10_per_second": {"r²SCAN+rVV10": 0.9, "HSE06-D3(BJ)": -0.1, "rev-vdW-DF2": 0.8, "RPBE": null, "ωB97M-V on a cluster": 0.0}, "spread_in_decades": 1.0}, {"celsius": 400, "log10_per_second": {"r²SCAN+rVV10": 2.4, "HSE06-D3(BJ)": 1.5, "rev-vdW-DF2": 2.3, "RPBE": null, "ωB97M-V on a cluster": 1.7}, "spread_in_decades": 0.9}]}]}, "notes": ["A separate search over sites and conformers found no product of this equation alone that lies more than 0.05 eV below this path's.", "HSE06-D3(BJ)'s exact exchange is on VASP's coarser grid (PRECFOCK = Fast). "], "states": {"about": "All of these are r²SCAN+rVV10's, unless a key names another method. An atom's number is its place in the cell, and a bonded neighbour is any atom within about 1.3 times the sum of the covalent radii, which at a saddle can be a mere contact. Energies count from the surface before the step, with any arriving gas far away. An imaginary wavenumber is from DFT's curvature along a direction that the optimiser's model gave, so its size is roughly a lower limit. Stiff vibrations are the harmonic ones above 1300 cm⁻¹, of the atoms around the reacting bonds alone. A slab's gap and edges are those of the whole thin slab at its k-points, surface states and underside included, so they aren't the material's own. Those points omit Γ, so they can overstate even the slab's gap, and serve only to compare states. Where a molecule has no bound empty level, its LUMO is a state of its box. The dipole is the whole cell's, and is positive where its positive end is on top. Bader's charges are left out where their basins were doubtful, and on a slab with covalent bonds between like atoms, where their signs can mislead. Hirshfeld's are on another scale, and are usually several times smaller. ", "in_order": [{"state": "the surface before the step", "is": "a minimum", "lengths_Å": {"Si55–H79": 1.49}, "stiff_vibrations_per_cm": [2152, 2159], "bonded_neighbours_Å": {"Si55": "H79 1.49, Si47 2.35, Si42 2.36, Si54 2.41", "H79": "Si55 1.49"}, "hirshfeld_charges_e": {"Si55": 0.07, "H79": -0.07}, "gap_eV": {"r²SCAN+rVV10": 1.69, "HSE06-D3(BJ)": 2.12}, "band_edges_from_the_vacuum_eV": {"r²SCAN+rVV10": {"highest_filled": -5.26, "lowest_empty": -3.56}, "HSE06-D3(BJ)": {"highest_filled": -5.5, "lowest_empty": -3.38}}, "dipole_e_Å": 0.04}, {"state": "the arriving gas", "is": "a molecule of SiC₄H₁₂O₄", "lengths_Å": {"Si81–O83": 1.62}, "stiff_vibrations_per_cm": [1471, 1490, 1494, 3000, 3068, 3104], "bonded_neighbours_Å": {"Si81": "O98 1.62, O88 1.62, O93 1.62, O83 1.62", "O83": "C82 1.42, Si81 1.62"}, "hirshfeld_charges_e": {"Si81": 0.55, "O83": -0.24}, "homo_lumo_gap_eV": {"r²SCAN+rVV10": 6.71, "HSE06-D3(BJ)": 7.32}}, {"state": "the adsorbed complex", "is": "a minimum off the path, the lowest that was found with the gas whole, which may lie at another site", "energy_eV": -0.42, "lengths_Å": {"Si81–O83": 1.62, "Si81–H79": 3.02, "O88–H79": 2.56}, "stiff_vibrations_per_cm": [1471, 1489, 1492, 2147, 2219, 3000, 3068, 3100], "bonded_neighbours_Å": {"H79": "Si55 1.48", "Si81": "O83 1.62, O93 1.62, O88 1.63, O98 1.63", "O83": "C82 1.42, Si81 1.62", "O88": "C87 1.42, Si81 1.63"}, "hirshfeld_charges_e": {"H79": -0.06, "Si81": 0.54, "O83": -0.24, "O88": -0.22}, "gap_eV": {"r²SCAN+rVV10": 1.69, "HSE06-D3(BJ)": 2.12}, "dipole_e_Å": 0.12}, {"state": "the path's start", "is": "a minimum", "energy_eV": -0.32, "lengths_Å": {"H79–O83": 2.46, "Si81–Si55": 4.29, "Si55–H79": 1.48, "Si81–O83": 1.62}}, {"state": "the saddle", "is": "a saddle", "energy_eV": 1.63, "lengths_Å": {"H79–O83": 1.01, "Si81–Si55": 2.96, "Si55–H79": 2.2, "Si81–O83": 1.78}, "angles_deg": {"Si55–H79–O83": 130, "Si81–O83–H79": 107, "H79–Si55–Si81": 50, "O83–Si81–Si55": 72}, "stiff_vibrations_per_cm": [1438, 1449, 1476, 2143, 2971, 3072, 3185, 3187], "bonded_neighbours_Å": {"Si55": "Si47 2.37, Si42 2.39, Si54 2.42", "H79": "O83 1.01", "Si81": "O93 1.62, O98 1.62, O88 1.66, O83 1.78", "O83": "H79 1.01, C82 1.48, Si81 1.78"}, "hirshfeld_charges_e": {"Si55": -0.06, "H79": 0.11, "Si81": 0.51, "O83": -0.08}, "gap_eV": {"r²SCAN+rVV10": 1.65, "HSE06-D3(BJ)": 2.08}, "dipole_e_Å": 0.63}, {"state": "the path's end", "is": "a minimum", "energy_eV": 0.44, "lengths_Å": {"H79–O83": 0.96, "Si81–Si55": 2.34, "Si55–H79": 6.56, "Si81–O83": 5.4}, "bonded_neighbours_Å": {"Si55": "Si81 2.34, Si42 2.36, Si47 2.36, Si54 2.41", "H79": "O83 0.96", "Si81": "O98 1.63, O93 1.63, O88 1.64, Si55 2.34", "O83": "H79 0.96, C82 1.42"}, "hirshfeld_charges_e": {"Si55": 0.01, "H79": 0.14, "Si81": 0.42, "O83": -0.22}, "gap_eV": {"r²SCAN+rVV10": 1.69, "HSE06-D3(BJ)": 2.12}, "dipole_e_Å": -0.03}, {"state": "the surface after the step", "is": "a minimum", "lengths_Å": {"Si81–Si55": 2.34}, "stiff_vibrations_per_cm": [2153], "bonded_neighbours_Å": {"Si55": "Si81 2.34, Si42 2.36, Si47 2.36, Si54 2.41", "Si81": "O98 1.63, O93 1.63, O88 1.64, Si55 2.34"}, "hirshfeld_charges_e": {"Si55": 0.0, "Si81": 0.42}, "gap_eV": {"r²SCAN+rVV10": 1.7, "HSE06-D3(BJ)": 2.13}, "band_edges_from_the_vacuum_eV": {"r²SCAN+rVV10": {"highest_filled": -5.13, "lowest_empty": -3.44}, "HSE06-D3(BJ)": {"highest_filled": -5.39, "lowest_empty": -3.27}}, "dipole_e_Å": 0.13}, {"state": "the leaving gas", "is": "a molecule of CH₄O", "lengths_Å": {"H79–O83": 0.96}, "stiff_vibrations_per_cm": [1368, 1466, 1488, 1501, 2982, 3037, 3104, 3794], "bonded_neighbours_Å": {"H79": "O83 0.96", "O83": "H79 0.96, C82 1.42"}, "hirshfeld_charges_e": {"H79": 0.16, "O83": -0.24}, "homo_lumo_gap_eV": {"r²SCAN+rVV10": 6.38, "HSE06-D3(BJ)": 7.04}}]}, "structures": {"about": "Positions in Å of the reacting groups and the atoms that hold them, with the vacuum along +z. The slab is periodic in its plane, so two bonded atoms may be printed a cell apart. The minima and saddles are r²SCAN+rVV10's.", "the path's start": "Si42 6.88 9.44 13.72; Si47 9.59 12.15 13.72; Si54 10.37 8.66 14.92; Si55 8.68 10.36 14.93; H79 8.34 10.71 16.33; Si81 7.62 11.75 18.85; C82 5.18 11.09 17.82; O83 6.49 11.62 17.68; H84 4.86 10.75 16.83; H85 5.15 10.24 18.51; H86 4.49 11.86 18.18; C87 7.45 12.26 21.47; O88 6.80 12.11 20.21; H89 6.69 12.45 22.22; H90 8.01 11.36 21.74; H91 8.14 13.12 21.44; C92 8.33 14.06 17.72; O93 8.69 12.88 18.42; H94 9.16 14.76 17.78; H95 7.43 14.53 18.15; H96 8.13 13.84 16.67; C97 7.95 9.11 19.05; O98 8.52 10.41 19.05; H99 7.22 8.99 19.86; H100 7.47 8.89 18.09; H101 8.76 8.39 19.21", "the saddle": "Si42 6.94 9.47 13.72; Si47 9.56 12.12 13.75; Si54 10.33 8.69 14.95; Si55 8.64 10.41 15.11; H79 6.73 10.51 16.20; Si81 8.10 11.07 17.95; C82 5.16 10.73 17.67; O83 6.54 10.80 17.14; H84 4.54 10.41 16.84; H85 5.14 10.00 18.48; H86 4.88 11.72 18.02; C87 7.94 11.72 20.53; O88 7.25 11.39 19.33; H89 7.20 11.86 21.32; H90 8.62 10.91 20.83; H91 8.52 12.64 20.41; C92 8.43 13.64 17.33; O93 9.01 12.39 17.68; H94 9.20 14.41 17.47; H95 7.57 13.88 17.96; H96 8.12 13.64 16.28; C97 8.56 8.47 18.33; O98 9.06 9.80 18.29; H99 7.73 8.37 19.04; H100 8.21 8.15 17.34; H101 9.37 7.81 18.64", "the path's end": "Si42 6.88 9.44 13.71; Si47 9.59 12.15 13.73; Si54 10.36 8.68 14.94; Si55 8.65 10.37 14.96; H79 4.03 6.67 17.80; Si81 7.93 10.91 17.13; C82 2.74 8.10 17.55; O83 3.86 7.53 18.21; H84 1.84 7.47 17.63; H85 2.53 9.05 18.03; H86 2.94 8.28 16.48; C87 5.40 11.07 18.06; O88 6.31 11.00 16.95; H89 4.59 11.75 17.79; H90 4.99 10.08 18.26; H91 5.90 11.44 18.96; C92 8.25 13.57 17.25; O93 8.59 12.28 17.72; H94 9.01 14.27 17.60; H95 7.27 13.88 17.64; H96 8.21 13.62 16.15; C97 7.99 8.45 18.23; O98 8.38 9.82 18.26; H99 6.91 8.34 18.38; H100 8.26 7.98 17.27; H101 8.52 7.94 19.03"}, "run_times": ["search for the step's paths with the learned potential PET-MAD and D3(BJ) (101 atoms): 4,416 s on 16 vCPUs (AMD EPYC).", "first guesses at the step's saddles with the learned potential PET-MAD and D3(BJ) (101 atoms): 366 s on 16 vCPUs (AMD EPYC).", "searches for saddles and their ends with a learned potential, and not DFT, 3 runs (101 atoms): 56 to 242 s each on one shared H100.", "relaxations with a learned potential, and not DFT, 2 runs (95 to 101 atoms): 41 to 51 s each on one shared H100.", "checks of the proposed structures with the learned potential PET-MAD and D3(BJ), 2 runs (101 atoms): 42 to 140 s each on 8 vCPUs (AMD EPYC, Intel Xeon).", "search for the lowest product with the learned potential PET-MAD and D3(BJ) (101 atoms): 514 s on 16 vCPUs (AMD EPYC).", "single points of a molecule or a capped cluster in HSE06-D3(BJ), ωB97M-V, r²SCAN+rVV10, in a triple-zeta basis, in PySCF, 3 runs (6 to 21 atoms): 28 to 184 s each on 8 vCPUs (AMD EPYC, Intel Xeon).", "single points of a molecule or a capped cluster in HSE06-D3(BJ), ωB97M-V, r²SCAN+rVV10, in a triple-zeta basis, in PySCF, 4 runs (29 to 35 atoms): 266 to 373 s each on 16 vCPUs (AMD EPYC)."]}